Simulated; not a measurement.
{"series": "Gases splitting across Si–Si in amorphous SiOₓ with x = 1.75", "what_changes": "the gas", "about": "These values are gathered from the members' own records, and the series may have further members that aren't given here. A pair of members is compared in the methods that have both. The methods disagree on it if two put it in opposite orders, each by more than any stated margin, and it's otherwise too close to tell if one is within that margin. Signs are counted likewise. A percentage is null where the mean size is within the margin. Agreement between methods doesn't show that they're right.", "quantities": [{"quantity": "the lowest top over the free gas, in eV", "methods_and_checks": ["Plane-wave PAW DFT in VASP 6.6.1, at Γ, in periodic amorphous cells with no surface, which a learned potential quenched or annealed and DFT relaxed. The learned potential PET-MAD searched the bonds, and r²SCAN+rVV10 repeated a few. The other methods are single points at its structures. A molecule H–Y splits across a bond M–X, to give M–Y and X–H. It reacts, with no second one to help it, and energies have no zero-point term. A top is a path's highest saddle, and its barrier counts from the lowest minimum found before it, inside the film. A lowest value is among the few bonds that DFT repeated, and a typical one is a mean over about three near the potential's median. Energies over the free gas include the strain of making room in a cell of fixed volume, which a surface would spare, and which can outweigh the bonds' own energies in a dense film or for a large molecule. At a metal, Y usually ends among several cations, of which M is only one and needn't be the nearest, so a film's different bonds can give much the same products. In a silicate X may have no second Si, so that the reaction there cuts no bridge between two Si. These reactions missed our thin check against measurements: the lowest energies of reaction were about 1.1 eV (530%) too low, the measured ones lay between our lowest and typical ones, and one of three orders was wrong. In small molecules all four functionals put such tops about 0.2 eV (15%) under CCSD(T)'s, so their agreement doesn't bound the error. A typical value is also unsure by about 0.2 eV (11 to 27%), from the choice of bonds. In films with a metal, a harder search moved values by up to 0.4 eV (about half their size), and a large molecule's typical ones by far more."], "members": [{"member": "H₂", "r²SCAN+rVV10": 2.26, "r²SCAN": 2.35, "rev-vdW-DF2": 2.41, "PBE0-D3(BJ)": 2.3}, {"member": "NH₃", "r²SCAN+rVV10": 1.32, "r²SCAN": 1.58, "rev-vdW-DF2": 1.29, "PBE0-D3(BJ)": 1.41}, {"member": "H₂O", "r²SCAN+rVV10": 1.52, "r²SCAN": 1.72, "rev-vdW-DF2": 1.57, "PBE0-D3(BJ)": 1.74}, {"member": "HF", "note": "The path's stretches weren't all joined by saddles' own descents, so it may have a further hump.", "r²SCAN+rVV10": 0.98, "r²SCAN": 1.13, "rev-vdW-DF2": 1.1, "PBE0-D3(BJ)": 1.32}, {"member": "HCl", "r²SCAN+rVV10": 0.92, "r²SCAN": 1.19, "rev-vdW-DF2": 1.07, "PBE0-D3(BJ)": 1.1}, {"member": "HBr", "r²SCAN+rVV10": 0.76, "r²SCAN": 1.1, "rev-vdW-DF2": 0.84, "PBE0-D3(BJ)": 0.91}], "agreement": {"margin": 0.1, "all methods": {"on_each_member's_sign": {"agree": 6, "disagree": 0}, "on_each_pair's_order": {"agree": 11, "disagree": 0, "too_close_to_tell": 4}}, "r²SCAN against r²SCAN+rVV10": {"on_each_member's_sign": {"agree": 6, "disagree": 0}, "on_each_pair's_order": {"agree": 12, "disagree": 0, "too_close_to_tell": 3}, "mean_difference": 0.218, "mean_absolute_difference_as_percent_of_the_mean_size": 16.9, "mean_absolute_difference_in_changes_between_members_as_percent_of_their_mean_size": 17.3}, "rev-vdW-DF2 against r²SCAN+rVV10": {"on_each_member's_sign": {"agree": 6, "disagree": 0}, "on_each_pair's_order": {"agree": 14, "disagree": 0, "too_close_to_tell": 1}, "mean_difference": 0.0867, "mean_absolute_difference_as_percent_of_the_mean_size": 7.5, "mean_absolute_difference_in_changes_between_members_as_percent_of_their_mean_size": 12.9}, "PBE0-D3(BJ) against r²SCAN+rVV10": {"on_each_member's_sign": {"agree": 6, "disagree": 0}, "on_each_pair's_order": {"agree": 13, "disagree": 0, "too_close_to_tell": 2}, "mean_difference": 0.17, "mean_absolute_difference_as_percent_of_the_mean_size": 13.1, "mean_absolute_difference_in_changes_between_members_as_percent_of_their_mean_size": 19.9}}}, {"quantity": "the barrier at the bond with the lowest top, in eV", "methods_and_checks": ["Plane-wave PAW DFT in VASP 6.6.1, at Γ, in periodic amorphous cells with no surface, which a learned potential quenched or annealed and DFT relaxed. The learned potential PET-MAD searched the bonds, and r²SCAN+rVV10 repeated a few. The other methods are single points at its structures. A molecule H–Y splits across a bond M–X, to give M–Y and X–H. It reacts, with no second one to help it, and energies have no zero-point term. A top is a path's highest saddle, and its barrier counts from the lowest minimum found before it, inside the film. A lowest value is among the few bonds that DFT repeated, and a typical one is a mean over about three near the potential's median. Energies over the free gas include the strain of making room in a cell of fixed volume, which a surface would spare, and which can outweigh the bonds' own energies in a dense film or for a large molecule. At a metal, Y usually ends among several cations, of which M is only one and needn't be the nearest, so a film's different bonds can give much the same products. In a silicate X may have no second Si, so that the reaction there cuts no bridge between two Si. These reactions missed our thin check against measurements: the lowest energies of reaction were about 1.1 eV (530%) too low, the measured ones lay between our lowest and typical ones, and one of three orders was wrong. In small molecules all four functionals put such tops about 0.2 eV (15%) under CCSD(T)'s, so their agreement doesn't bound the error. A typical value is also unsure by about 0.2 eV (11 to 27%), from the choice of bonds. In films with a metal, a harder search moved values by up to 0.4 eV (about half their size), and a large molecule's typical ones by far more."], "members": [{"member": "H₂", "r²SCAN+rVV10": 2.36, "r²SCAN": 2.36, "rev-vdW-DF2": 2.51, "PBE0-D3(BJ)": 2.42}, {"member": "NH₃", "r²SCAN+rVV10": 2.01, "r²SCAN": 2.02, "rev-vdW-DF2": 1.9, "PBE0-D3(BJ)": 2.06}, {"member": "H₂O", "r²SCAN+rVV10": 2.05, "r²SCAN": 2.05, "rev-vdW-DF2": 1.99, "PBE0-D3(BJ)": 2.16}, {"member": "HF", "note": "The path's stretches weren't all joined by saddles' own descents, so it may have a further hump.", "r²SCAN+rVV10": 1.51, "r²SCAN": 1.51, "rev-vdW-DF2": 1.5, "PBE0-D3(BJ)": 1.69}, {"member": "HCl", "r²SCAN+rVV10": 1.41, "r²SCAN": 1.42, "rev-vdW-DF2": 1.5, "PBE0-D3(BJ)": 1.55}, {"member": "HBr", "r²SCAN+rVV10": 1.18, "r²SCAN": 1.2, "rev-vdW-DF2": 1.18, "PBE0-D3(BJ)": 1.34}], "agreement": {"margin": 0.1, "all methods": {"on_each_member's_sign": {"agree": 6, "disagree": 0}, "on_each_pair's_order": {"agree": 13, "disagree": 0, "too_close_to_tell": 2}}, "r²SCAN against r²SCAN+rVV10": {"on_each_member's_sign": {"agree": 6, "disagree": 0}, "on_each_pair's_order": {"agree": 13, "disagree": 0, "too_close_to_tell": 2}, "mean_difference": 0.00667, "mean_absolute_difference_as_percent_of_the_mean_size": 0.4, "mean_absolute_difference_in_changes_between_members_as_percent_of_their_mean_size": 1.7}, "rev-vdW-DF2 against r²SCAN+rVV10": {"on_each_member's_sign": {"agree": 6, "disagree": 0}, "on_each_pair's_order": {"agree": 13, "disagree": 0, "too_close_to_tell": 2}, "mean_difference": 0.01, "mean_absolute_difference_as_percent_of_the_mean_size": 4.0, "mean_absolute_difference_in_changes_between_members_as_percent_of_their_mean_size": 21.2}, "PBE0-D3(BJ) against r²SCAN+rVV10": {"on_each_member's_sign": {"agree": 6, "disagree": 0}, "on_each_pair's_order": {"agree": 13, "disagree": 0, "too_close_to_tell": 2}, "mean_difference": 0.117, "mean_absolute_difference_as_percent_of_the_mean_size": 6.7, "mean_absolute_difference_in_changes_between_members_as_percent_of_their_mean_size": 11.8}}}, {"quantity": "the lowest energy of reaction, in eV", "methods_and_checks": ["Plane-wave PAW DFT in VASP 6.6.1, at Γ, in periodic amorphous cells with no surface, which a learned potential quenched or annealed and DFT relaxed. The learned potential PET-MAD searched the bonds, and r²SCAN+rVV10 repeated a few. The other methods are single points at its structures. A molecule H–Y splits across a bond M–X, to give M–Y and X–H. It reacts, with no second one to help it, and energies have no zero-point term. A top is a path's highest saddle, and its barrier counts from the lowest minimum found before it, inside the film. A lowest value is among the few bonds that DFT repeated, and a typical one is a mean over about three near the potential's median. Energies over the free gas include the strain of making room in a cell of fixed volume, which a surface would spare, and which can outweigh the bonds' own energies in a dense film or for a large molecule. At a metal, Y usually ends among several cations, of which M is only one and needn't be the nearest, so a film's different bonds can give much the same products. In a silicate X may have no second Si, so that the reaction there cuts no bridge between two Si. These reactions missed our thin check against measurements: the lowest energies of reaction were about 1.1 eV (530%) too low, the measured ones lay between our lowest and typical ones, and one of three orders was wrong. In small molecules all four functionals put such tops about 0.2 eV (15%) under CCSD(T)'s, so their agreement doesn't bound the error. A typical value is also unsure by about 0.2 eV (11 to 27%), from the choice of bonds. In films with a metal, a harder search moved values by up to 0.4 eV (about half their size), and a large molecule's typical ones by far more."], "members": [{"member": "H₂", "r²SCAN+rVV10": -0.14, "r²SCAN": -0.08, "rev-vdW-DF2": 0.0, "PBE0-D3(BJ)": -0.16}, {"member": "NH₃", "r²SCAN+rVV10": -0.93, "r²SCAN": -0.71, "rev-vdW-DF2": -0.69, "PBE0-D3(BJ)": -0.83}, {"member": "H₂O", "r²SCAN+rVV10": -0.73, "r²SCAN": -0.56, "rev-vdW-DF2": -0.35, "PBE0-D3(BJ)": -0.59}, {"member": "HF", "r²SCAN+rVV10": -1.98, "r²SCAN": -1.85, "rev-vdW-DF2": -1.62, "PBE0-D3(BJ)": -1.74}, {"member": "HCl", "r²SCAN+rVV10": -0.97, "r²SCAN": -0.72, "rev-vdW-DF2": -0.72, "PBE0-D3(BJ)": -0.87}, {"member": "HBr", "r²SCAN+rVV10": -0.91, "r²SCAN": -0.6, "rev-vdW-DF2": -0.67, "PBE0-D3(BJ)": -0.87}], "agreement": {"margin": 0.1, "all methods": {"on_each_member's_sign": {"agree": 5, "disagree": 0, "too_close_to_tell": 1}, "on_each_pair's_order": {"agree": 11, "disagree": 0, "too_close_to_tell": 4}}, "r²SCAN against r²SCAN+rVV10": {"on_each_member's_sign": {"agree": 5, "disagree": 0, "too_close_to_tell": 1}, "on_each_pair's_order": {"agree": 11, "disagree": 0, "too_close_to_tell": 4}, "mean_difference": 0.19, "mean_absolute_difference_as_percent_of_the_mean_size": 20.1, "mean_absolute_difference_in_changes_between_members_as_percent_of_their_mean_size": 16.7}, "rev-vdW-DF2 against r²SCAN+rVV10": {"on_each_member's_sign": {"agree": 5, "disagree": 0, "too_close_to_tell": 1}, "on_each_pair's_order": {"agree": 12, "disagree": 0, "too_close_to_tell": 3}, "mean_difference": 0.268, "mean_absolute_difference_as_percent_of_the_mean_size": 28.4, "mean_absolute_difference_in_changes_between_members_as_percent_of_their_mean_size": 15.8}, "PBE0-D3(BJ) against r²SCAN+rVV10": {"on_each_member's_sign": {"agree": 6, "disagree": 0}, "on_each_pair's_order": {"agree": 12, "disagree": 0, "too_close_to_tell": 3}, "mean_difference": 0.1, "mean_absolute_difference_as_percent_of_the_mean_size": 11.3, "mean_absolute_difference_in_changes_between_members_as_percent_of_their_mean_size": 16.1}}}, {"quantity": "a typical top over the free gas, in eV", "methods_and_checks": ["Plane-wave PAW DFT in VASP 6.6.1, at Γ, in periodic amorphous cells with no surface, which a learned potential quenched or annealed and DFT relaxed. The learned potential PET-MAD searched the bonds, and r²SCAN+rVV10 repeated a few. The other methods are single points at its structures. A molecule H–Y splits across a bond M–X, to give M–Y and X–H. It reacts, with no second one to help it, and energies have no zero-point term. A top is a path's highest saddle, and its barrier counts from the lowest minimum found before it, inside the film. A lowest value is among the few bonds that DFT repeated, and a typical one is a mean over about three near the potential's median. Energies over the free gas include the strain of making room in a cell of fixed volume, which a surface would spare, and which can outweigh the bonds' own energies in a dense film or for a large molecule. At a metal, Y usually ends among several cations, of which M is only one and needn't be the nearest, so a film's different bonds can give much the same products. In a silicate X may have no second Si, so that the reaction there cuts no bridge between two Si. These reactions missed our thin check against measurements: the lowest energies of reaction were about 1.1 eV (530%) too low, the measured ones lay between our lowest and typical ones, and one of three orders was wrong. In small molecules all four functionals put such tops about 0.2 eV (15%) under CCSD(T)'s, so their agreement doesn't bound the error. A typical value is also unsure by about 0.2 eV (11 to 27%), from the choice of bonds. In films with a metal, a harder search moved values by up to 0.4 eV (about half their size), and a large molecule's typical ones by far more."], "members": [{"member": "H₂", "note": "It's over 2 bonds. The potential found a path of this reaction's own at only 3 of 24 random bonds.", "r²SCAN+rVV10": 2.48, "r²SCAN": 2.57, "rev-vdW-DF2": 2.6, "PBE0-D3(BJ)": 2.52}, {"member": "NH₃", "note": "It's over 3 bonds. The potential found a path of this reaction's own at only 4 of 24 random bonds. ", "r²SCAN+rVV10": 2.81, "r²SCAN": 3.09, "rev-vdW-DF2": 2.82, "PBE0-D3(BJ)": 2.96}, {"member": "H₂O", "note": "It's over 3 bonds. The potential found a path of this reaction's own at only 4 of 24 random bonds.", "r²SCAN+rVV10": 1.65, "r²SCAN": 1.85, "rev-vdW-DF2": 1.72, "PBE0-D3(BJ)": 1.87}, {"member": "HF", "note": "It's over 3 bonds. The potential found a path of this reaction's own at only 12 of 24 random bonds.", "r²SCAN+rVV10": 1.48, "r²SCAN": 1.63, "rev-vdW-DF2": 1.56, "PBE0-D3(BJ)": 1.76}, {"member": "HCl", "note": "It's over 3 bonds. The potential found a path of this reaction's own at only 12 of 24 random bonds.", "r²SCAN+rVV10": 1.46, "r²SCAN": 1.76, "rev-vdW-DF2": 1.61, "PBE0-D3(BJ)": 1.65}, {"member": "HBr", "note": "It's over 3 bonds. The potential found a path of this reaction's own at only 12 of 24 random bonds.", "r²SCAN+rVV10": 2.01, "r²SCAN": 2.36, "rev-vdW-DF2": 2.15, "PBE0-D3(BJ)": 2.13}], "agreement": {"margin": 0.1, "all methods": {"on_each_member's_sign": {"agree": 6, "disagree": 0}, "on_each_pair's_order": {"agree": 13, "disagree": 1, "too_close_to_tell": 1}}, "r²SCAN against r²SCAN+rVV10": {"on_each_member's_sign": {"agree": 6, "disagree": 0}, "on_each_pair's_order": {"agree": 13, "disagree": 0, "too_close_to_tell": 2}, "mean_difference": 0.228, "mean_absolute_difference_as_percent_of_the_mean_size": 11.5, "mean_absolute_difference_in_changes_between_members_as_percent_of_their_mean_size": 18.1}, "rev-vdW-DF2 against r²SCAN+rVV10": {"on_each_member's_sign": {"agree": 6, "disagree": 0}, "on_each_pair's_order": {"agree": 14, "disagree": 0, "too_close_to_tell": 1}, "mean_difference": 0.095, "mean_absolute_difference_as_percent_of_the_mean_size": 4.8, "mean_absolute_difference_in_changes_between_members_as_percent_of_their_mean_size": 9.4}, "PBE0-D3(BJ) against r²SCAN+rVV10": {"on_each_member's_sign": {"agree": 6, "disagree": 0}, "on_each_pair's_order": {"agree": 14, "disagree": 0, "too_close_to_tell": 1}, "mean_difference": 0.167, "mean_absolute_difference_as_percent_of_the_mean_size": 8.4, "mean_absolute_difference_in_changes_between_members_as_percent_of_their_mean_size": 15.2}}}, {"quantity": "a typical barrier, in eV", "methods_and_checks": ["Plane-wave PAW DFT in VASP 6.6.1, at Γ, in periodic amorphous cells with no surface, which a learned potential quenched or annealed and DFT relaxed. The learned potential PET-MAD searched the bonds, and r²SCAN+rVV10 repeated a few. The other methods are single points at its structures. A molecule H–Y splits across a bond M–X, to give M–Y and X–H. It reacts, with no second one to help it, and energies have no zero-point term. A top is a path's highest saddle, and its barrier counts from the lowest minimum found before it, inside the film. A lowest value is among the few bonds that DFT repeated, and a typical one is a mean over about three near the potential's median. Energies over the free gas include the strain of making room in a cell of fixed volume, which a surface would spare, and which can outweigh the bonds' own energies in a dense film or for a large molecule. At a metal, Y usually ends among several cations, of which M is only one and needn't be the nearest, so a film's different bonds can give much the same products. In a silicate X may have no second Si, so that the reaction there cuts no bridge between two Si. These reactions missed our thin check against measurements: the lowest energies of reaction were about 1.1 eV (530%) too low, the measured ones lay between our lowest and typical ones, and one of three orders was wrong. In small molecules all four functionals put such tops about 0.2 eV (15%) under CCSD(T)'s, so their agreement doesn't bound the error. A typical value is also unsure by about 0.2 eV (11 to 27%), from the choice of bonds. In films with a metal, a harder search moved values by up to 0.4 eV (about half their size), and a large molecule's typical ones by far more."], "members": [{"member": "H₂", "note": "It's over 2 bonds. The potential found a path of this reaction's own at only 3 of 24 random bonds.", "r²SCAN+rVV10": 2.58, "r²SCAN": 2.58, "rev-vdW-DF2": 2.7, "PBE0-D3(BJ)": 2.64}, {"member": "NH₃", "note": "It's over 3 bonds. The potential found a path of this reaction's own at only 4 of 24 random bonds. ", "r²SCAN+rVV10": 2.93, "r²SCAN": 2.93, "rev-vdW-DF2": 2.88, "PBE0-D3(BJ)": 3.03}, {"member": "H₂O", "note": "It's over 3 bonds. The potential found a path of this reaction's own at only 4 of 24 random bonds.", "r²SCAN+rVV10": 1.97, "r²SCAN": 1.97, "rev-vdW-DF2": 1.92, "PBE0-D3(BJ)": 2.09}, {"member": "HF", "note": "It's over 3 bonds. The potential found a path of this reaction's own at only 12 of 24 random bonds.", "r²SCAN+rVV10": 1.81, "r²SCAN": 1.82, "rev-vdW-DF2": 1.78, "PBE0-D3(BJ)": 1.98}, {"member": "HCl", "note": "It's over 3 bonds. The potential found a path of this reaction's own at only 12 of 24 random bonds.", "r²SCAN+rVV10": 1.73, "r²SCAN": 1.74, "rev-vdW-DF2": 1.8, "PBE0-D3(BJ)": 1.88}, {"member": "HBr", "note": "It's over 3 bonds. The potential found a path of this reaction's own at only 12 of 24 random bonds.", "r²SCAN+rVV10": 1.45, "r²SCAN": 1.46, "rev-vdW-DF2": 1.49, "PBE0-D3(BJ)": 1.59}], "agreement": {"margin": 0.1, "all methods": {"on_each_member's_sign": {"agree": 6, "disagree": 0}, "on_each_pair's_order": {"agree": 14, "disagree": 0, "too_close_to_tell": 1}}, "r²SCAN against r²SCAN+rVV10": {"on_each_member's_sign": {"agree": 6, "disagree": 0}, "on_each_pair's_order": {"agree": 14, "disagree": 0, "too_close_to_tell": 1}, "mean_difference": 0.005, "mean_absolute_difference_as_percent_of_the_mean_size": 0.2, "mean_absolute_difference_in_changes_between_members_as_percent_of_their_mean_size": 0.9}, "rev-vdW-DF2 against r²SCAN+rVV10": {"on_each_member's_sign": {"agree": 6, "disagree": 0}, "on_each_pair's_order": {"agree": 14, "disagree": 0, "too_close_to_tell": 1}, "mean_difference": 0.0167, "mean_absolute_difference_as_percent_of_the_mean_size": 2.9, "mean_absolute_difference_in_changes_between_members_as_percent_of_their_mean_size": 12.7}, "PBE0-D3(BJ) against r²SCAN+rVV10": {"on_each_member's_sign": {"agree": 6, "disagree": 0}, "on_each_pair's_order": {"agree": 14, "disagree": 0, "too_close_to_tell": 1}, "mean_difference": 0.123, "mean_absolute_difference_as_percent_of_the_mean_size": 5.9, "mean_absolute_difference_in_changes_between_members_as_percent_of_their_mean_size": 7.1}}}, {"quantity": "a typical energy of reaction, in eV", "methods_and_checks": ["Plane-wave PAW DFT in VASP 6.6.1, at Γ, in periodic amorphous cells with no surface, which a learned potential quenched or annealed and DFT relaxed. The learned potential PET-MAD searched the bonds, and r²SCAN+rVV10 repeated a few. The other methods are single points at its structures. A molecule H–Y splits across a bond M–X, to give M–Y and X–H. It reacts, with no second one to help it, and energies have no zero-point term. A top is a path's highest saddle, and its barrier counts from the lowest minimum found before it, inside the film. A lowest value is among the few bonds that DFT repeated, and a typical one is a mean over about three near the potential's median. Energies over the free gas include the strain of making room in a cell of fixed volume, which a surface would spare, and which can outweigh the bonds' own energies in a dense film or for a large molecule. At a metal, Y usually ends among several cations, of which M is only one and needn't be the nearest, so a film's different bonds can give much the same products. In a silicate X may have no second Si, so that the reaction there cuts no bridge between two Si. These reactions missed our thin check against measurements: the lowest energies of reaction were about 1.1 eV (530%) too low, the measured ones lay between our lowest and typical ones, and one of three orders was wrong. In small molecules all four functionals put such tops about 0.2 eV (15%) under CCSD(T)'s, so their agreement doesn't bound the error. A typical value is also unsure by about 0.2 eV (11 to 27%), from the choice of bonds. In films with a metal, a harder search moved values by up to 0.4 eV (about half their size), and a large molecule's typical ones by far more."], "members": [{"member": "H₂", "note": "It's over 2 bonds. The potential found a path of this reaction's own at only 3 of 24 random bonds.", "r²SCAN+rVV10": 0.28, "r²SCAN": 0.37, "rev-vdW-DF2": 0.45, "PBE0-D3(BJ)": 0.26}, {"member": "NH₃", "note": "It's over 3 bonds. The potential found a path of this reaction's own at only 4 of 24 random bonds.", "r²SCAN+rVV10": 0.19, "r²SCAN": 0.44, "rev-vdW-DF2": 0.39, "PBE0-D3(BJ)": 0.27}, {"member": "H₂O", "note": "It's over 3 bonds. The potential found a path of this reaction's own at only 4 of 24 random bonds.", "r²SCAN+rVV10": -0.36, "r²SCAN": -0.17, "rev-vdW-DF2": -0.1, "PBE0-D3(BJ)": -0.17}, {"member": "HF", "note": "It's over 3 bonds. The potential found a path of this reaction's own at only 12 of 24 random bonds.", "r²SCAN+rVV10": -0.95, "r²SCAN": -0.81, "rev-vdW-DF2": -0.68, "PBE0-D3(BJ)": -0.68}, {"member": "HCl", "note": "It's over 3 bonds. The potential found a path of this reaction's own at only 12 of 24 random bonds.", "r²SCAN+rVV10": 0.19, "r²SCAN": 0.47, "rev-vdW-DF2": 0.42, "PBE0-D3(BJ)": 0.28}, {"member": "HBr", "note": "It's over 3 bonds. The potential found a path of this reaction's own at only 12 of 24 random bonds.", "r²SCAN+rVV10": 1.13, "r²SCAN": 1.47, "rev-vdW-DF2": 1.33, "PBE0-D3(BJ)": 1.19}], "agreement": {"margin": 0.1, "all methods": {"on_each_member's_sign": {"agree": 5, "disagree": 0, "too_close_to_tell": 1}, "on_each_pair's_order": {"agree": 12, "disagree": 0, "too_close_to_tell": 3}}, "r²SCAN against r²SCAN+rVV10": {"on_each_member's_sign": {"agree": 6, "disagree": 0}, "on_each_pair's_order": {"agree": 12, "disagree": 0, "too_close_to_tell": 3}, "mean_difference": 0.215, "mean_absolute_difference_as_percent_of_the_mean_size": 41.6, "mean_absolute_difference_in_changes_between_members_as_percent_of_their_mean_size": 14.0}, "rev-vdW-DF2 against r²SCAN+rVV10": {"on_each_member's_sign": {"agree": 5, "disagree": 0, "too_close_to_tell": 1}, "on_each_pair's_order": {"agree": 12, "disagree": 0, "too_close_to_tell": 3}, "mean_difference": 0.222, "mean_absolute_difference_as_percent_of_the_mean_size": 42.9, "mean_absolute_difference_in_changes_between_members_as_percent_of_their_mean_size": 5.8}, "PBE0-D3(BJ) against r²SCAN+rVV10": {"on_each_member's_sign": {"agree": 6, "disagree": 0}, "on_each_pair's_order": {"agree": 12, "disagree": 0, "too_close_to_tell": 3}, "mean_difference": 0.112, "mean_absolute_difference_as_percent_of_the_mean_size": 22.9, "mean_absolute_difference_in_changes_between_members_as_percent_of_their_mean_size": 15.0}}}]}